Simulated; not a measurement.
{"material": "β-Al₀.₂₅Ga₁.₇₅O₃/β-Al₀.₇₅Ga₁.₂₅O₃ on β-Al₀.₇₅Ga₁.₂₅O₃(−201)", "family": "junctions of β-Ga₂O₃'s alloys", "design": {"substrate": "beta-Al0.75Ga1.25O3", "face": "-201", "first": "beta-Al0.25Ga1.75O3", "second": "beta-Al0.75Ga1.25O3"}, "junction": "β-Al₀.₂₅Ga₁.₇₅O₃/β-Al₀.₇₅Ga₁.₂₅O₃ on β-Al₀.₇₅Ga₁.₂₅O₃(−201)", "structure": "β-gallia", "substrate": "β-Al₀.₇₅Ga₁.₂₅O₃", "face": "(−201)", "method": {"program": "dft", "version": "0.2.0 for most permittivities and relaxations of superlattices", "settings": "PAW at 520 eV. Each layer is relaxed in r²SCAN as a strained bulk crystal. Its band edges are those of a dielectric-dependent hybrid, which is PBE0 with its share of exact exchange set once to the inverse of the layer's electronic permittivity in r²SCAN. r²SCAN adds the shifts from a finer k-mesh and from spin–orbit coupling. The potentials at the atoms of an r²SCAN superlattice line up the two layers, whose middles are held while the interfaces relax, and the barriers are the mean of its two interfaces'."}, "check_against_measurements": {"summary": "The barrier for electrons was compared with 10 measured junctions of β-(Al,Ga)₂O₃ on β-Ga₂O₃ (Bhuiyan et al., 2020, 2021 and 2023; Wakabayashi et al., 2018), each a valence offset from photoemission plus measured gaps, with up to 52% Al, which was rounded to eighths. Its mean error was 0.07 eV in a value and 0.12 eV in a change between two junctions, but nine of the ten come from one laboratory and are uncertain by 0.15 to 0.2 eV, and four are on (100), which isn't offered here since its calculated value depends by up to 0.2 eV on where the alloy's cell is cut. The barrier for holes, on which the type of alignment rests, failed its check, and the face's effect, alloys with In or more Al, other substrates and the gaps are unchecked.", "properties": {"barrier for electrons": {"bar": "met", "least_change_taken_as_resolved": "0.2 eV"}}, "failed": {"barrier for holes": "an error in a change of 0.133 eV, against a bar of 0.06 and 0.125 for predicting no change"}}, "warnings": "An alloy is one small ordered cell, the interfaces are undoped, and the atoms don't vibrate. Whether a layer could be grown, or would relax its strain, separate or take another structure, is untested.", "definitions": "The barrier for electrons is the second layer's conduction edge less the first's, and that for holes is the first's valence edge less the second's. Of the four methods, the last is the result, and the only one that the check against measurements speaks of. The substrate only sets the lattice in the plane. Strain is positive under tension, against a lattice that in an alloy is interpolated linearly between calculated ones.", "barriers_from_the_first_layer_into_the_second_eV": {"r²SCAN": {"electrons": 0.368, "holes": 0.013}, "HSE06": {"electrons": 0.346, "holes": 0.013}, "dielectric-dependent hybrid": {"electrons": 0.41, "holes": 0.117}, "that hybrid with spin–orbit coupling": {"electrons": 0.41, "holes": 0.117}}, "calculated_alignment": "straddling (type I)", "layers": [{"material": "β-Al₀.₂₅Ga₁.₇₅O₃", "is_an_ordered_model_of_an_alloy": true, "strains_along_the_cell_vectors_in_the_plane_percent": [-0.94, -1.06], "principal_strains_in_the_plane_percent": [-1.06, -0.94], "strain_along_the_growth_percent": 0.73, "mean_bonds_A": {"Al–O": 1.934, "Ga–O": 1.985, "Ga–O in tetrahedra": 1.839}, "electronic_permittivity_r2scan": 3.65, "share_of_exact_exchange": 0.274, "orbitals_of_the_edges_r2scan": {"valence": {"O 2p": 0.986, "Ga 3d": 0.007}, "conduction": {"O 2s": 0.316, "O 2p": 0.027, "Al 3s": 0.038, "Ga 4s": 0.603, "Ga 4p": 0.016}}, "gap_eV": {"r²SCAN": 3.279, "HSE06": 4.435, "dielectric-dependent hybrid": 5.419, "that hybrid with spin–orbit coupling": 5.419}, "structure_before_relaxing_A": {"symbols": ["O", "O", "O", "O", "O", "O", "O", "O", "O", "O", "O", "O", "Al", "Ga", "Ga", "Ga", "Ga", "Ga", "Ga", "Ga"], "cell": [[14.530355, 0.0, 0.0], [0.0, 2.991, 0.0], [3.433041, 0.0, 4.699491]], "positions": [[3.258721, 0.0, 1.01979], [10.523899, 1.4955, 1.01979], [12.888116, 0.0, 1.033888], [5.622938, 1.4955, 1.033888], [8.116812, 0.0, 1.245365], [15.38199, 1.4955, 1.245365], [9.846584, 0.0, 3.454126], [2.581407, 1.4955, 3.454126], [5.075281, 0.0, 3.665603], [12.340458, 1.4955, 3.665603], [14.704675, 0.0, 3.679702], [7.439497, 1.4955, 3.679702], [4.960919, 0.0, 0.028197], [12.226097, 1.4955, 0.028197], [13.002477, 0.0, 4.671294], [5.7373, 1.4955, 4.671294], [14.544344, 0.0, 1.809304], [7.279167, 1.4955, 1.809304], [3.419052, 0.0, 2.890187], [10.68423, 1.4955, 2.890187]]}, "structure_after_relaxing_A": {"symbols": ["O", "O", "O", "O", "O", "O", "O", "O", "O", "O", "O", "O", "Al", "Ga", "Ga", "Ga", "Ga", "Ga", "Ga", "Ga"], "cell": [[14.530355, 0.0, 0.0], [0.0, 2.991, 0.0], [3.390639, 0.0, 4.70547]], "positions": [[3.308941, -0.0, 0.99464], [10.498535, 1.4955, 1.032848], [12.885753, -0.0, 1.046234], [5.592701, 1.4955, 0.979456], [8.080588, -0.0, 1.257053], [15.396512, 1.4955, 1.236427], [9.763808, -0.0, 3.50522], [2.56544, 1.4955, 3.456443], [5.082587, -0.0, 3.635779], [12.285034, 1.4955, 3.662689], [14.670715, -0.0, 3.693401], [7.450061, 1.4955, 3.704212], [4.966899, -0.0, 0.004573], [12.237154, 1.4955, 0.017706], [12.924217, -0.0, 4.705011], [5.715327, 1.4955, 4.688907], [14.52828, -0.0, 1.839965], [7.205257, 1.4955, 1.847629], [3.42854, -0.0, 2.85318], [10.623593, 1.4955, 2.893329]]}}, {"material": "β-Al₀.₇₅Ga₁.₂₅O₃", "is_an_ordered_model_of_an_alloy": true, "strains_along_the_cell_vectors_in_the_plane_percent": [0.0, 0.0], "principal_strains_in_the_plane_percent": [-0.0, 0.0], "strain_along_the_growth_percent": -0.1, "mean_bonds_A": {"Al–O": 1.936, "Ga–O": 1.988, "Ga–O in tetrahedra": 1.843}, "electronic_permittivity_r2scan": 3.45, "share_of_exact_exchange": 0.29, "orbitals_of_the_edges_r2scan": {"valence": {"O 2p": 0.985, "Ga 4p": 0.005}, "conduction": {"O 2s": 0.309, "O 2p": 0.052, "Al 3s": 0.131, "Ga 4s": 0.496, "Ga 4p": 0.011}}, "gap_eV": {"r²SCAN": 3.66, "HSE06": 4.795, "dielectric-dependent hybrid": 5.946, "that hybrid with spin–orbit coupling": 5.946}, "structure_before_relaxing_A": {"symbols": ["O", "O", "O", "O", "O", "O", "O", "O", "O", "O", "O", "O", "Al", "Al", "Al", "Ga", "Ga", "Ga", "Ga", "Ga"], "cell": [[14.530355, 0.0, 0.0], [0.0, 2.991, 0.0], [3.385299, 0.0, 4.632968]], "positions": [[3.248361, 0.0, 1.005354], [10.513539, 1.4955, 1.005354], [12.877612, 0.0, 1.019253], [5.612435, 1.4955, 1.019253], [8.104161, 0.0, 1.227737], [15.369338, 1.4955, 1.227737], [9.811494, 0.0, 3.405232], [2.546316, 1.4955, 3.405232], [5.038042, 0.0, 3.613715], [12.30322, 1.4955, 3.613715], [14.667293, 0.0, 3.627614], [7.402115, 1.4955, 3.627614], [4.960633, 0.0, 0.027798], [12.22581, 1.4955, 0.027798], [12.955022, 0.0, 4.60517], [5.689844, 1.4955, 4.60517], [14.525964, 0.0, 1.783693], [7.260786, 1.4955, 1.783693], [3.389691, 0.0, 2.849275], [10.654869, 1.4955, 2.849275]]}, "structure_after_relaxing_A": {"symbols": ["O", "O", "O", "O", "O", "O", "O", "O", "O", "O", "O", "O", "Al", "Al", "Al", "Ga", "Ga", "Ga", "Ga", "Ga"], "cell": [[14.530355, 0.0, 0.0], [0.0, 2.991, 0.0], [3.400521, 0.0, 4.628432]], "positions": [[3.30967, 0.0, 0.994753], [10.526318, 1.4955, 0.982603], [12.834397, -0.0, 0.978918], [5.634833, 1.4955, 0.960119], [8.169045, 0.0, 1.182758], [15.360986, 1.4955, 1.227506], [9.8053, -0.0, 3.434029], [2.484956, 1.4955, 3.448202], [5.045554, 0.0, 3.590169], [12.34493, 1.4955, 3.650314], [14.651813, -0.0, 3.663766], [7.463234, 1.4955, 3.630323], [4.983233, 0.0, 0.006579], [12.187072, 1.4955, 0.017286], [12.986384, 0.0, 4.624654], [5.713188, 1.4955, 4.613588], [14.468438, -0.0, 1.803399], [7.278857, 1.4955, 1.768512], [3.368653, -0.0, 2.856913], [10.691898, 1.4955, 2.849924]]}}], "superlattice": {"thicknesses_A": {"β-Al₀.₂₅Ga₁.₇₅O₃": 14.1, "β-Al₀.₇₅Ga₁.₂₅O₃": 13.9}, "atoms_held": [1, 4, 7, 10, 13, 16, 19, 22, 25, 28, 31, 34, 37, 40, 43, 46, 49, 52, 55, 58, 61, 64, 67, 70, 73, 76, 79, 82, 85, 88, 91, 94, 97, 100, 103, 106, 109, 112, 115, 118], "structure_before_relaxing_A": {"symbols": ["O", "O", "O", "O", "O", "O", "O", "O", "O", "O", "O", "O", "O", "O", "O", "O", "O", "O", "O", "O", "O", "O", "O", "O", "O", "O", "O", "O", "O", "O", "O", "O", "O", "O", "O", "O", "Al", "Al", "Al", "Ga", "Ga", "Ga", "Ga", "Ga", "Ga", "Ga", "Ga", "Ga", "Ga", "Ga", "Ga", "Ga", "Ga", "Ga", "Ga", "Ga", "Ga", "Ga", "Ga", "Ga", "O", "O", "O", "O", "O", "O", "O", "O", "O", "O", "O", "O", "O", "O", "O", "O", "O", "O", "O", "O", "O", "O", "O", "O", "O", "O", "O", "O", "O", "O", "O", "O", "O", "O", "O", "O", "Al", "Al", "Al", "Al", "Al", "Al", "Al", "Al", "Al", "Ga", "Ga", "Ga", "Ga", "Ga", "Ga", "Ga", "Ga", "Ga", "Ga", "Ga", "Ga", "Ga", "Ga", "Ga"], "cell": [[14.530355, 0.0, 0.0], [0.0, 2.991, 0.0], [5.843125, 0.0, 28.001706]], "positions": [[3.308941, 0.0, 0.99464], [6.69958, 0.0, 5.70011], [10.090219, 0.0, 10.40558], [10.498535, 1.4955, 1.032848], [13.889174, 1.4955, 5.738318], [2.749458, 1.4955, 10.443788], [12.885753, 0.0, 1.046234], [1.746037, 0.0, 5.751704], [5.136676, 0.0, 10.457174], [5.592701, 1.4955, 0.979456], [8.98334, 1.4955, 5.684926], [12.373979, 1.4955, 10.390396], [8.080588, 0.0, 1.257053], [11.471227, 0.0, 5.962523], [14.861866, 0.0, 10.667993], [0.866157, 1.4955, 1.236427], [4.256796, 1.4955, 5.941897], [7.647435, 1.4955, 10.647367], [9.763808, 0.0, 3.50522], [13.154447, 0.0, 8.21069], [16.545086, 0.0, 12.91616], [2.56544, 1.4955, 3.456443], [5.956079, 1.4955, 8.161913], [9.346718, 1.4955, 12.867383], [5.082587, 0.0, 3.635779], [8.473226, 0.0, 8.341249], [11.863865, 0.0, 13.046719], [12.285034, 1.4955, 3.662689], [15.675673, 1.4955, 8.368159], [4.535957, 1.4955, 13.073629], [14.670715, 0.0, 3.693401], [3.530999, 0.0, 8.398871], [6.921638, 0.0, 13.104341], [7.450061, 1.4955, 3.704212], [10.8407, 1.4955, 8.409682], [14.231339, 1.4955, 13.115152], [4.966899, 0.0, 0.004573], [8.357538, 0.0, 4.710043], [11.748177, 0.0, 9.415513], [12.237154, 1.4955, 0.017706], [1.097438, 1.4955, 4.723176], [4.488077, 1.4955, 9.428646], [12.924217, 0.0, 4.705011], [16.314856, 0.0, 9.410481], [5.17514, 0.0, 14.115951], [5.715327, 1.4955, 4.688907], [9.105966, 1.4955, 9.394377], [12.496605, 1.4955, 14.099847], [14.52828, 0.0, 1.839965], [3.388564, 0.0, 6.545435], [6.779203, 0.0, 11.250905], [7.205257, 1.4955, 1.847629], [10.595896, 1.4955, 6.553099], [13.986535, 1.4955, 11.258569], [3.42854, 0.0, 2.85318], [6.819179, 0.0, 7.55865], [10.209818, 0.0, 12.26412], [10.623593, 1.4955, 2.893329], [14.014232, 1.4955, 7.598799], [2.874516, 1.4955, 12.304269], [13.481587, 0.0, 15.111163], [16.882108, 0.0, 19.739595], [5.752274, 0.0, 24.368027], [6.16788, 1.4955, 15.099013], [9.568401, 1.4955, 19.727445], [12.968922, 1.4955, 24.355877], [8.475959, 0.0, 15.095328], [11.87648, 0.0, 19.72376], [15.277001, 0.0, 24.352192], [15.80675, 1.4955, 15.076529], [4.676916, 1.4955, 19.704961], [8.077437, 1.4955, 24.333393], [3.810607, 0.0, 15.299168], [7.211128, 0.0, 19.9276], [10.611649, 0.0, 24.556032], [11.002548, 1.4955, 15.343916], [14.403069, 1.4955, 19.972348], [17.80359, 1.4955, 24.60078], [5.446862, 0.0, 17.550439], [8.847383, 0.0, 22.178871], [12.247904, 0.0, 26.807303], [12.656873, 1.4955, 17.564612], [16.057394, 1.4955, 22.193044], [19.457915, 1.4955, 26.821476], [15.217471, 0.0, 17.706579], [18.617992, 0.0, 22.335011], [7.488158, 0.0, 26.963443], [7.986492, 1.4955, 17.766724], [11.387013, 1.4955, 22.395156], [14.787534, 1.4955, 27.023588], [10.293375, 0.0, 17.780176], [13.693896, 0.0, 22.408608], [17.094417, 0.0, 27.03704], [17.635151, 1.4955, 17.746733], [6.505317, 1.4955, 22.375165], [9.905838, 1.4955, 27.003597], [15.15515, 0.0, 14.122989], [4.025316, 0.0, 18.751421], [7.425837, 0.0, 23.379853], [7.828634, 1.4955, 14.133696], [11.229155, 1.4955, 18.762128], [14.629676, 1.4955, 23.39056], [8.627946, 0.0, 18.741064], [12.028467, 0.0, 23.369496], [15.428988, 0.0, 27.997928], [15.885105, 1.4955, 18.729998], [19.285626, 1.4955, 23.35843], [8.155792, 1.4955, 27.986862], [10.11, 0.0, 15.919809], [13.510521, 0.0, 20.548241], [16.911042, 0.0, 25.176673], [17.450774, 1.4955, 15.884922], [6.32094, 1.4955, 20.513354], [9.721461, 1.4955, 25.141786], [13.54057, 0.0, 16.973323], [16.941091, 0.0, 21.601755], [5.811257, 0.0, 26.230187], [6.33346, 1.4955, 16.966334], [9.733981, 1.4955, 21.594766], [13.134502, 1.4955, 26.223198]]}, "structure_after_relaxing_A": {"symbols": ["O", "O", "O", "O", "O", "O", "O", "O", "O", "O", "O", "O", "O", "O", "O", "O", "O", "O", "O", "O", "O", "O", "O", "O", "O", "O", "O", "O", "O", "O", "O", "O", "O", "O", "O", "O", "Al", "Al", "Al", "Ga", "Ga", "Ga", "Ga", "Ga", "Ga", "Ga", "Ga", "Ga", "Ga", "Ga", "Ga", "Ga", "Ga", "Ga", "Ga", "Ga", "Ga", "Ga", "Ga", "Ga", "O", "O", "O", "O", "O", "O", "O", "O", "O", "O", "O", "O", "O", "O", "O", "O", "O", "O", "O", "O", "O", "O", "O", "O", "O", "O", "O", "O", "O", "O", "O", "O", "O", "O", "O", "O", "Al", "Al", "Al", "Al", "Al", "Al", "Al", "Al", "Al", "Ga", "Ga", "Ga", "Ga", "Ga", "Ga", "Ga", "Ga", "Ga", "Ga", "Ga", "Ga", "Ga", "Ga", "Ga"], "cell": [[14.530355, 0.0, 0.0], [0.0, 2.991, 0.0], [5.843125, 0.0, 28.001706]], "positions": [[3.324747, 0.0, 1.002593], [6.69958, 0.0, 5.70011], [10.0845, 0.0, 10.415691], [10.446732, 1.4955, 1.0354], [13.889174, 1.4955, 5.738318], [2.751482, 1.4955, 10.44148], [12.853069, -0.0, 1.073764], [1.746037, 0.0, 5.751704], [5.138392, 0.0, 10.456411], [5.624021, 1.4955, 0.987193], [8.98334, 1.4955, 5.684926], [12.373856, 1.4955, 10.386745], [8.131887, 0.0, 1.233381], [11.471227, 0.0, 5.962523], [14.863025, 0.0, 10.666965], [0.856583, 1.4955, 1.244456], [4.256796, 1.4955, 5.941897], [7.644744, 1.4955, 10.63905], [9.765675, 0.0, 3.512059], [13.154447, 0.0, 8.21069], [16.552658, 0.0, 12.907914], [2.563361, 1.4955, 3.456779], [5.956079, 1.4955, 8.161913], [9.295799, 1.4955, 12.888368], [5.081417, 0.0, 3.642345], [8.473226, 0.0, 8.341249], [11.831666, -0.0, 13.042717], [12.282714, 1.4955, 3.662904], [15.675673, 1.4955, 8.368159], [4.568183, 1.4955, 13.04462], [14.668303, -0.0, 3.695974], [3.530999, 0.0, 8.398871], [6.973874, 0.0, 13.099756], [7.454931, 1.4955, 3.695059], [10.8407, 1.4955, 8.409682], [14.218207, 1.4955, 13.108746], [4.988498, 0.0, 0.017611], [8.357538, 0.0, 4.710043], [11.746938, 0.0, 9.418393], [12.192918, 1.4955, 0.048193], [1.097438, 1.4955, 4.723176], [4.489057, 1.4955, 9.427472], [12.923298, -0.0, 4.705625], [16.314856, 0.0, 9.410481], [5.220435, 0.0, 14.08354], [5.716881, 1.4955, 4.68609], [9.105966, 1.4955, 9.394377], [12.477721, 1.4955, 14.087848], [14.513126, -0.0, 1.843433], [3.388564, 0.0, 6.545435], [6.781735, 0.0, 11.248505], [7.25201, 1.4955, 1.831529], [10.595896, 1.4955, 6.553099], [13.985731, 1.4955, 11.250394], [3.429635, 0.0, 2.862088], [6.819179, 0.0, 7.55865], [10.165721, -0.0, 12.279195], [10.620568, 1.4955, 2.894491], [14.014232, 1.4955, 7.598799], [2.889148, 1.4955, 12.300589], [13.466583, -0.0, 15.103884], [16.882108, 0.0, 19.739595], [5.75816, -0.0, 24.358021], [6.223223, 1.4955, 15.095024], [9.568401, 1.4955, 19.727445], [12.967136, 1.4955, 24.358131], [8.514848, 0.0, 15.063757], [11.87648, 0.0, 19.72376], [15.275923, -0.0, 24.352894], [15.7744, 1.4955, 15.068693], [4.676916, 1.4955, 19.704961], [8.077554, 1.4955, 24.336196], [3.756462, -0.0, 15.321932], [7.211128, 0.0, 19.9276], [10.610274, -0.0, 24.556538], [11.015543, 1.4955, 15.337408], [14.403069, 1.4955, 19.972348], [17.806357, 1.4955, 24.609957], [5.445007, -0.0, 17.542532], [8.847383, 0.0, 22.178871], [12.237531, -0.0, 26.814376], [12.659344, 1.4955, 17.564914], [16.057394, 1.4955, 22.193044], [19.513057, 1.4955, 26.801272], [15.218792, -0.0, 17.701318], [18.617992, 0.0, 22.335011], [7.522434, 0.0, 26.967885], [7.988426, 1.4955, 17.766199], [11.387013, 1.4955, 22.395156], [14.74989, 1.4955, 27.056053], [10.295673, 0.0, 17.777718], [13.693896, 0.0, 22.408608], [17.039653, -0.0, 27.042381], [17.629809, 1.4955, 17.75584], [6.505317, 1.4955, 22.375165], [9.918302, 1.4955, 27.00987], [15.132812, -0.0, 14.109646], [4.025316, 0.0, 18.751421], [7.42739, -0.0, 23.376344], [7.877026, 1.4955, 14.101563], [11.229155, 1.4955, 18.762128], [14.629182, 1.4955, 23.392195], [8.628301, -0.0, 18.739937], [12.028467, 0.0, 23.369496], [15.3806, -0.0, 28.03114], [15.88337, 1.4955, 18.733694], [19.285626, 1.4955, 23.35843], [8.176295, 1.4955, 27.999795], [10.127669, 0.0, 15.916036], [13.510521, 0.0, 20.548241], [16.90858, 0.0, 25.18053], [17.402557, 1.4955, 15.901083], [6.32094, 1.4955, 20.513354], [9.722211, 1.4955, 25.149467], [13.539997, -0.0, 16.965212], [16.941091, 0.0, 21.601755], [5.858354, 0.0, 26.215108], [6.336595, 1.4955, 16.963245], [9.733981, 1.4955, 21.594766], [13.117681, 1.4955, 26.227239]]}}, "run_times": ["r²SCAN relaxation of a strained layer in the DFT code, 2 runs (20 atoms): 37 to 56 s each on 16 vCPUs (AMD EPYC, Intel Xeon).", "r²SCAN bands and permittivity of a strained layer in the DFT code, 2 runs (20 atoms): 48 to 106 s each on 16 vCPUs (AMD EPYC).", "r²SCAN, HSE06, dielectric-dependent hybrid and spin–orbit levels of a strained layer in the DFT code, 2 runs (20 atoms): 46 to 89 s each on 16 vCPUs (AMD EPYC).", "r²SCAN relaxation of the superlattice (120 atoms): 65 s on 16 vCPUs (AMD EPYC)."]}